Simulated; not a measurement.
{"formula": "C12H9ClN4O3", "space_group": "Cc", "property": "refractive index and optical absorption", "method": {"name": "r²SCAN+rVV10 by independent particles, moved to HSE06's gap, without excitons, local fields, phonons or spin–orbit coupling", "program": "dft", "known_error": "In our tests on three crystals of molecules or rare-gas atoms the refractive index was 6 to 9% too high, partly because their relaxed cells are denser than the measured ones."}, "notes": ["Local fields, which are strong in a molecule or a molecular ion, would lower the index most along its bonds, and can halve the birefringence, though they hardly changed a carbonate's.", "The onsets rest on HSE06's gap, which is too narrow in such crystals, and leave out excitons, which lower a real edge and so take back much of that error, or reverse it. In our two tests, that gap lay 0.3 and 0.4 eV above the measured edge of absorption.", "Coordinates of k are in the reciprocal axes of the conventional cell.", "The remaining notes are on the crystal's structure and ground state.", "In a crystal of molecules, the gap in r²SCAN+rVV10 was typically 35 to 45% narrower than by G₀W₀ in our tests."], "values": {"refractive_index_at_long_wavelengths": 1.87, "electronic_permittivity": 3.48, "refractive_index_at_589_nm": 2.01, "refractive_index_at_589_nm_by_polarisation": {"at 39° from c": 1.78, "at 33° from a": 2.1, "along b": 2.14}, "birefringence_at_long_wavelengths": 0.254, "birefringence_at_589_nm": 0.357, "abbe_number": 4.9, "onset_of_direct_absorption_at_1_per_μm_eV": 2.87, "onset_above_band_gap_eV": 0.0, "onset_of_direct_absorption_at_10_per_μm_eV": 2.87, "direct_absorption_at_589_nm_per_μm": 0, "efficiency_of_an_ideal_solar_cell_0.5_μm_thick_by_direct_absorption_percent": 5.6}, "structure": {"cell": {"a": 4.529, "b": 24.606, "c": 11.122, "beta": 95.46}, "sites": [["C", "4a", 0, 0.0011, 0], ["C", "4a", 0.0257, 0.271, 0.9328], ["C", "4a", 0.0298, 0.0555, 0.0344], ["C", "4a", 0.0501, 0.256, 0.7181], ["C", "4a", 0.1898, 0.0888, 0.9626], ["C", "4a", 0.2194, 0.3139, 0.9296], ["C", "4a", 0.2442, 0.2988, 0.7145], ["C", "4a", 0.275, 0.0124, 0.8403], ["C", "4a", 0.3121, 0.0674, 0.8635], ["C", "4a", 0.3329, 0.3283, 0.8203], ["C", "4a", 0.4102, 0.4221, 0.644], ["C", "4a", 0.4414, 0.2581, 0.3271], ["H", "4a", 0.2207, 0.1314, 0.9851], ["H", "4a", 0.2827, 0.337, 1.0109], ["H", "4a", 0.3276, 0.1066, 0.2018], ["H", "4a", 0.3256, 0.3103, 0.6299], ["H", "4a", 0.3751, 0.0069, 0.2663], ["H", "4a", 0.4362, 0.093, 0.8071], ["H", "4a", 0.4367, 0.2398, 0.5164], ["H", "4a", 0.4804, 0.2666, 0.137], ["H", "4a", 0.5395, 0.3993, 0.8849], ["O", "4a", 0.1437, 0.3148, 0.4266], ["O", "4a", 0.157, 0.4301, 0.6702], ["O", "4a", 0.1628, 0.3269, 0.2342], ["N", "4a", 0.0326, 0.1303, 0.3201], ["N", "4a", 0.1063, 0.1101, 0.2111], ["N", "4a", 0.1201, 0.0202, 0.4075], ["N", "4a", 0.238, 0.3024, 0.3292], ["Cl", "4a", 0.3085, 0.4551, 0.0831]], "relaxed_in": "r²SCAN+rVV10", "starting_structure": "a measured one from the Crystallography Open Database"}, "ground_state": {"method": "r²SCAN+rVV10", "program": "dft", "energy_above_hull_meV_per_atom": 389, "magnetic_order": "none"}, "notes_on_the_results": {"notes": ["Every transition is moved up by 0.71 eV, which makes the least direct gap 2.87 eV, as in HSE06. That is also its band gap.", "The transition across r²SCAN+rVV10's least direct gap, at a point near k = (0.5, 0.06, −0.25), is allowed: its Kane energy 2|p|²/m is 1.14 eV, as a mean over polarisations. That is summed over the 2 transitions within about 0.03 eV of the lowest. Another strong transition lies only 0.07 eV higher, and isn't counted.", "Some polarisation reaches 1 per μm at 2.87 eV, and at 3.98 eV all of them do, a spread of 1.10 eV. The first polarisation lies at 5° from a and the last at 3° from a, 2° apart. In between, the strongest absorption falls back to 0.12 per μm, at 3.73 eV.", "Up to 10 eV, the mean ε₂, smoothed by 0.1 eV, has peaks of 3.8 at 3.0 eV, 4.1 at 5.4 eV, 2.3 at 6.7 eV and 2.5 at 7.2 eV.", "Sunlight (AM1.5G) offers 2.6 mA/cm² above the band gap of 2.87 eV, of which a film 500 nm thick on a mirror, with no reflection at its front, absorbs 2.4. With only the radiative loss of a perfect absorber with that gap, a film's efficiency would be 5.6%."]}, "run_times": {"this_property": ["HSE06 single point with band energies (58 atoms, 20 k-points, bands at 5 k-points): 52 s on 32 vCPUs (Intel Xeon).", "r²SCAN+rVV10 single point with independent-particle optics (58 atoms, 36 k-points, 248 bands, k·p interpolation between the k-points): 34 s on 16 vCPUs (AMD EPYC).", "r²SCAN+rVV10 single point with independent-particle optics (58 atoms, 36 k-points, 1 k-point for the optics, 76 empty bands): 73 s on 16 vCPUs (Intel Xeon).", "Together these used 56 vCPU-minutes."]}}